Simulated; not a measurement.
{"property": "migration barrier of a dopant or an impurity", "host": "ZrSiO4", "host_structure": "zircon-type", "guest": "Ca", "defect": "interstitial Ca", "charge": 2, "unpaired_electrons": 0, "choice_of_charge": "Only this charge was tried. It needn't be the stable one at a given Fermi level.", "definition": "The highest point of the lowest path that was found on which the guest can travel without end in at least one direction, counted from the defect's lowest form (a form is a relaxed local minimum), at a fixed charge and spin. As for diffusion in equilibrium, the path needn't pass through that form, though a guest that starts there has to get out of it first. The guest may take a host atom's site while that atom stays beside it (within 3.3 Å for the lowest form, unless the path has a lower one, and about 4.7 Å on the way, or 0.3 Å more in the larger cell). It leaves out the energy to form the defect, and any trapping at others.", "method": "Plane-wave PAW DFT in our DFT code, on the host's r²SCAN lattice, with the supercell fixed and all atoms free. Forms were relaxed from many starts and joined by climbing-image elastic bands, in r²SCAN at 420 eV, in 96 sites with one mean-value k-point. The search then went on from its low forms and hops in 324 sites with the Γ point. In all it took 62 relaxations and 35 bands in r²SCAN. r²SCAN's barrier is from single points on the deciding structures, at 520 eV with one mean-value k-point. HSE06's adds to each of those the change from r²SCAN to HSE06 in the 96-site cell, where both relaxed the forms and the bands. HSE06 had no search of its own. The barrier has no spin polarisation. Single points at 420 eV, with the searches' k-points, then tested the lowest form and the highest saddle against r²SCAN's triplet and, if that lay under 2.5 eV above, against a start with opposite spins. Warnings about magnetism can come from those. A charged cell has a uniform background, and no correction, which would nearly cancel in a barrier. There is no zero-point, thermal, spin–orbit or added dispersion term.", "known_errors": "Against measured barriers of interstitials, r²SCAN missed 13 in covalent semiconductors, mostly silicon, by 0.11 eV on average (at worst 0.75 too low); 5 of H, Li and He in TiO₂, SnO₂ and In₂O₃ by 0.42 eV on average (at worst 1.15 too low); and 10 loosely measured ones, most in nitrides, by 0.43 eV on average (at worst 1.15 too low). HSE06 did about as well. None was of a halogen or in HfO₂, ZrO₂ or Al₂O₃, and a measured barrier can include trapping or be along a harder direction. The search can miss a lower form or path. A second one, with other random starts and twice the effort, moved 3 of 97 barriers by over 0.1 eV. VASP, on the same structures, came within 0.02 eV of 18 r²SCAN barriers of closed-shell defects in hosts with a gap, on average, and 0.11 at worst.", "migration_barrier_eV": {"r2SCAN": 0.07, "HSE06": 0.1}, "r2SCAN_barrier_is_for_travel": "along [0 0 1]", "directions": {"about": "These are r²SCAN's as relaxed, and those by extent count from form A. Directions and planes are in the conventional cell, and stand for their equivalents, which together may span more dimensions than one path does. All but the lowest had a lighter search, and so are upper bounds.", "r2SCAN_barriers_by_extent_of_travel_eV": {"along [0 0 1]": 0.07, "in all three dimensions": 1.78}}, "path": {"about": "Structures and energies here are r²SCAN's as relaxed, before the final single points, and energies count from form A. A letter stands for all of a form's copies by symmetry, and a hop may be taken either way. Up to five of the lowest forms are listed, with those on the path. Other atoms than those named may lie well off their sites.", "forms": {"A": {"r2SCAN_energy_eV": 0.0, "is": "Ca between the sites. Nearest to the guest are 6 O at 2.10 to 2.27 Å."}, "B": {"r2SCAN_energy_eV": 0.87, "is": "Ca between the sites. Nearest to the guest are 5 O at 2.05 to 2.41 Å."}}, "hops": [{"hop": 1, "between": ["A", "A"], "largest_moves": "Ca by 1.5 Å", "r2SCAN_energies_along_it_eV": [0.0, 0.03, 0.07, 0.03, 0.0], "is_the_highest": true}], "a_sequence_of_hops_that_repeats": [1], "at_the_highest_saddle": "Nearest to the guest are 4 O at 2.11 to 2.13 Å, 2 O at 2.44 Å and 1 Si at 2.60 Å."}, "r2SCAN_as_relaxed_by_sites_in_the_supercell_eV": {"96": 0.08, "324": 0.07, "96, for the larger cell's form and saddle": 0.08}, "structures": {"about": "The cells are the host's r²SCAN ones. The atoms are those within 4.5 Å of the guest, in Å from it, as r²SCAN relaxed them. The saddle needn't lie beside the lowest form.", "space_group": "I4_1/amd (141)", "conventional_cell_ang": [[6.624, 0.0, 0.0], [0.0, 6.624, 0.0], [0.0, 0.0, 5.988]], "supercell_ang": [[-9.935, 9.935, 8.982], [9.935, -9.935, 8.982], [9.935, 9.935, -8.982]], "lowest_form": ["Ca 0.00 0.00 0.00", "O 2.04 -0.39 0.28", "O -2.04 -0.39 -0.29", "O -0.47 1.83 1.14", "O 0.47 1.83 -1.15", "O -0.49 -1.48 1.65", "O 0.49 -1.48 -1.65", "Si -1.88 -1.66 0.76", "Si 1.88 -1.66 -0.77", "Zr 1.86 2.00 0.79", "Zr -1.86 2.00 -0.80", "O 1.63 0.60 2.58", "O -1.63 0.60 -2.59", "Zr 1.75 -1.57 2.27", "Zr -1.75 -1.57 -2.28", "O 1.75 -2.80 0.35", "O -1.76 -2.80 -0.36", "Si -1.69 1.83 2.23", "Si 1.69 1.83 -2.24", "O -2.91 1.88 1.15", "O 2.91 1.88 -1.16", "O -1.69 0.57 3.26", "O 1.69 0.57 -3.27", "O -2.96 -1.66 1.92", "O 2.96 -1.66 -1.93", "O 1.67 3.96 0.33", "O -1.67 3.96 -0.34", "O 1.70 3.04 2.67", "O 0.44 -1.50 4.10", "O -1.70 3.04 -2.68", "Zr -1.69 -1.52 3.77", "O -0.44 -1.50 -4.11", "O 3.82 1.83 1.18", "Zr 1.69 -1.52 -3.78", "O -3.82 1.83 -1.19", "Si 1.65 1.78 3.72", "Si -1.65 1.78 -3.73"], "highest_saddle": ["Ca 0.00 0.00 0.00", "O -0.47 -2.01 0.44", "O 2.01 0.47 -0.44", "O -0.50 1.83 0.98", "O -1.83 0.50 -0.99", "O 1.57 -0.48 1.81", "O 0.48 -1.57 -1.81", "Si -1.84 1.84 0.00", "Zr 1.94 -1.94 0.00", "O -1.57 -0.45 2.39", "O 0.45 1.57 -2.39", "Si -1.71 -1.81 1.50", "Si 1.81 1.71 -1.50", "Zr 1.84 1.76 1.55", "Zr -1.76 -1.84 -1.55", "O -2.89 -1.77 0.39", "O 1.77 2.89 -0.39", "O -2.94 1.77 1.14", "O -1.77 2.94 -1.14", "O 0.49 1.64 3.36", "O -1.64 -0.49 -3.36", "Si 1.66 -1.67 2.96", "Si 1.67 -1.66 -2.96", "Zr -1.65 1.65 3.00", "Zr -1.65 1.65 -3.00", "O 1.77 -2.93 1.92", "O 2.93 -1.77 -1.92", "O 1.71 -3.87 -0.44", "O 3.87 -1.71 0.44", "O -1.73 -2.94 2.64", "O 2.94 1.73 -2.64", "O -1.67 -3.85 -1.12", "O 3.85 1.67 1.12", "O 0.44 -1.70 4.02", "O 1.70 -0.44 -4.02"]}, "warnings_in_any_run_including_those_set_aside": {"cutoff_below_recommended": "The cutoff of 420 eV is below the recommended 500 eV.", "changed_orbitals": "An atom's p, d or f electrons moved to other orbitals or atoms between two SCF runs."}, "run_times": ["a first look at one charge, with several r²SCAN relaxations side by side, in our DFT code (97 atoms): 195 s on 16 vCPUs (AMD EPYC).", "a stretch of the search, which is many r²SCAN relaxations and elastic bands, in our DFT code, 2 runs (97 to 325 atoms): 2,250 to 3,650 s each on 16 vCPUs (AMD EPYC, Intel Xeon).", "r²SCAN single point, in our DFT code, 2 runs (97 atoms): 19 s each on 16 vCPUs (AMD EPYC).", "r²SCAN single point, at the higher cutoff and on the finer mesh, in our DFT code, 2 runs (325 atoms): 100 to 112 s each on 16 vCPUs (AMD EPYC).", "relaxations in r²SCAN and then in HSE06, in our DFT code (97 atoms): 94 s on 16 vCPUs (AMD EPYC).", "elastic bands in r²SCAN and then in HSE06, with their ends' relaxations, in our DFT code (97 atoms): 288 s on 16 vCPUs (AMD EPYC).", "HSE06 single point, in our DFT code (97 atoms): 53 s on 16 vCPUs (AMD EPYC).", "r²SCAN single points that test a closed shell against spin-polarised states, in our DFT code, 3 runs (97 to 325 atoms): 47 to 201 s each on 16 vCPUs (AMD EPYC)."]}